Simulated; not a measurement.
{"title": "Si₂H₅* + H* → SiH₂* + SiH₄(g), at the two atoms of one dimer (Si–Si₂H₅ and Si–H) on otherwise H-covered Si(001)-2×1", "sort": "elimination from an adsorbed fragment", "process": "epitaxy on Si from the vapour, or its doping, pretreatment or contamination", "equation": "Si₂H₅* + H* → SiH₂* + SiH₄(g)", "surface": "H-covered Si(001)-2×1: rows of dimers, eight to a cell. Each dangling bond bears H, except at the reacting site. The site is the two atoms of one dimer (Si and Si), of which the first bears Si₂H₅ and the second H. In the equation, * marks a group on the surface.", "series": [{"series": "elimination from an adsorbed fragment, as the reaction changes (crystal: Si; face: (001)-2×1; cover of the other sites: H; site: the two atoms of one dimer)", "what_changes": "the reaction", "here": "Si₂H₅* + H* → SiH₂* + SiH₄(g), at the two atoms of one dimer (Si–Si₂H₅ and Si–H)"}, {"series": "elimination from an adsorbed fragment, as the crystal changes (reaction: Si₂H₅* + H* → SiH₂* + SiH₄(g); face: (001)-2×1; cover of the other sites: H; site: the two atoms of one dimer)", "what_changes": "the crystal", "here": "Si, at the two atoms of one dimer (Si–Si₂H₅ and Si–H)"}, {"series": "elimination from an adsorbed fragment, as the face changes (reaction: Si₂H₅* + H* → SiH₂* + SiH₄(g); crystal: Si; cover of the other sites: H)", "what_changes": "the face", "here": "(001)-2×1, at the two atoms of one dimer (Si–Si₂H₅ and Si–H)"}, {"series": "elimination from an adsorbed fragment, as the site changes (reaction: Si₂H₅* + H* → SiH₂* + SiH₄(g); crystal: Si; face: (001)-2×1; cover of the other sites: H)", "what_changes": "the site", "here": "at the two atoms of one dimer (Si–Si₂H₅ and Si–H)"}, {"series": "elimination from an adsorbed fragment, as the site's atoms change (reaction: Si₂H₅* + H* → SiH₂* + SiH₄(g); crystal: Si; face: (001)-2×1; cover of the other sites: H; site: the two atoms of one dimer)", "what_changes": "the site's atoms", "here": "at the two atoms of one dimer (Si–Si₂H₅ and Si–H)"}], "method": {"slab": "The slab has 7 atomic layers, and was built at the bulk's r²SCAN+rVV10 lattice constants. Its lowest two layers are held, as is the underside's ending of H. The top's reconstruction and cover were chosen, and weren't tested against others. For this record DFT relaxed all but the 64 held atoms of the slab's 166 (Si₁₁₄H₅₂), in a periodic cell of 15.37 by 15.37 Å at 90° (2.36 nm²) that is 27.5 Å high.", "dft": "Plane-wave PAW DFT in our DFT code, with a cutoff of 510 eV (around which the plane waves fade out), the single k-point (0.25, 0.25), Gaussian smearing of 0.02 eV and a dipole correction. Each gas is one molecule in a box, at the same cutoff. Structures were converged on r²SCAN+rVV10's own forces, to 0.03 eV/Å unless a doubt says otherwise, by our optimiser, in which a learned potential only chooses the next point. Each energy is then a single point with a search for lower electronic states, magnetic ones included. The values in HSE06-D3(BJ), rev-vdW-DF2 and RPBE are such single points on r²SCAN+rVV10's structures, and not those methods' own minima or saddles. RPBE has no dispersion term, so can put a state that dispersion binds, as it does a large adsorbed molecule, far too high.", "search": "Paths were searched with the potential PET-MAD (PET-MAD-S 1.6, learned from r²SCAN without spin), with D3(BJ) added. From 2 choices of reacting atoms it relaxed 107 poses with the bonds half made, tried to climb from 16 of them to saddles, and drove the bonds from 10 other starts, and found 11 paths, repeats included. The choices were of these sorts: the group's SiH₃ leaves with the other site's H; the group's SiH₃ leaves with the other site's H, and its Si atom bonds to that site. 2 of the lowest paths were then tried in DFT. The record gives one that runs downhill from the gas if there is one, and otherwise the lowest, preferring those without side reactions. Each saddle has a negative curvature in DFT, and was followed down on both sides. A lower path, or another reaction altogether, may exist.", "clusters": "A value “on a cluster” is the slab's in HSE06-D3(BJ), plus the named method's less HSE06-D3(BJ)'s on H14Si6, which is cut from each structure around the reacting atoms, with H on its 8 cut bonds. A gas is its own cluster. Those runs are our DFT code's, all-electron and scalar-relativistic, with the functionals in x2c-TZVPPall with added diffuse functions, and with no counterpoise correction. CCSD(T) is on restricted Hartree–Fock orbitals, with a frozen core and frozen natural orbitals, in x2c-TZVPPall, and MP2 adds the step to x2c-QZVPPall with diffuse functions, without extrapolating. Whatever the cluster leaves out, such as most of a molecule's binding by dispersion, stays the hybrid's. As a test of the cut, the change from r²SCAN+rVV10 to HSE06-D3(BJ) in the reaction energy differs by 0.04 eV between cluster and slab, or 3% of that value.", "zero_point_terms": "They are harmonic, from the vibrations of 12 atoms at and around the reacting bonds, with all the others held. Each is for r²SCAN+rVV10's own states, and needn't suit a method whose value is between others.", "warnings": "The optimiser's points go through the program's interface for dynamics, which can warn of a trajectory's energy whenever the search jumps to an unrelated structure. A real change of electronic state at a given structure shows against its single point, and is then listed as a doubt."}, "known_errors": ["This sort of step hasn't been checked against measurements. Where 17 of our saddles' energies from the gas were set against experiments, mostly for small molecules on silicon and metals, r²SCAN+rVV10 was off by 0.38 eV on average (70% of their mean size), and too low in 16. On the same structures the error was 0.30 eV (55%) in rev-vdW-DF2, 0.28 eV (51%) in RPBE.", "In 94 random steps of this kind, a second search with two to four times the tries found a path more than 0.1 eV lower, or one with no barrier, in 6, where barriers averaged 1.0 eV. Six slower ones hadn't ended, and neither search can find a mechanism that wasn't among its routes.", "On our structures, mostly of non-metals, VASP's single points repeated 133 of r²SCAN+rVV10's barriers to 0.008 eV on average (1% of their mean size), and 159 reaction energies to 0.012 eV (1%). A finer k-mesh moved such values by under 0.01 eV on average (under 1%), and by 0.17 eV at most.", "Energies are electronic ones, extrapolated to no smearing, with no zero-point, thermal or entropy terms and no spin–orbit coupling. They hold for this slab and coverage, and the slab's size wasn't varied for this case."], "reacting_bonds": {"site_and_mechanism": "the group's SiH₃ leaves with the other site's H, and its Si atom bonds to that site", "bonds_to_form": ["Si161–H159", "Si160–Si12"], "bonds_to_break": ["Si160–Si161", "Si12–H159"]}, "outcome": "Two saddles were found on the path.", "values": [{"quantity": "barrier", "definition": "The energy of saddle 1 less that of the surface before the step. It's the path's largest rise from a minimum to a later saddle. In rev-vdW-DF2, another of the path's saddles or minima gives a larger value, which is the one given.", "eV": {"r²SCAN+rVV10": 2.59, "CCSD(T) on a cluster": null, "HSE06-D3(BJ)": 2.58, "rev-vdW-DF2": 2.52, "RPBE": 2.55, "ωB97M-V on a cluster": null}, "agreement": "The slab's 3 methods with dispersion span 0.07 eV, or 3% of r²SCAN+rVV10's value.", "zero_point_term_to_add_eV": {"r²SCAN+rVV10": -0.11}}, {"quantity": "reverse barrier", "definition": "The energy of saddle 1 less that of the path's end. It's the largest such rise on the way back from the path's end. In rev-vdW-DF2, another of the path's saddles or minima gives a larger value, which is the one given.", "eV": {"r²SCAN+rVV10": 1.47, "CCSD(T) on a cluster": null, "HSE06-D3(BJ)": 1.44, "rev-vdW-DF2": 1.45, "RPBE": 1.31, "ωB97M-V on a cluster": null}, "agreement": "The slab's 3 methods with dispersion span 0.03 eV, or 2% of r²SCAN+rVV10's value.", "zero_point_term_to_add_eV": {"r²SCAN+rVV10": -0.09}}, {"quantity": "reaction energy", "definition": "The energy of the products apart less that of the surface before the step. It's negative where the step releases energy. The surface after was relaxed from this path's end, and may not be in its lowest form.", "eV": {"r²SCAN+rVV10": 1.35, "CCSD(T) on a cluster": 1.44, "HSE06-D3(BJ)": 1.49, "rev-vdW-DF2": 1.31, "RPBE": 1.07, "ωB97M-V on a cluster": 1.45}, "agreement": "The slab's 3 methods with dispersion agree on the sign, and span 0.18 eV, or 13% of r²SCAN+rVV10's value. RPBE, without dispersion, has the same sign as r²SCAN+rVV10.", "zero_point_term_to_add_eV": {"r²SCAN+rVV10": -0.05}}, {"quantity": "reaction energy before anything leaves", "definition": "The energy of the path's end less that of the surface before the step.", "eV": {"r²SCAN+rVV10": 1.12, "CCSD(T) on a cluster": 1.14, "HSE06-D3(BJ)": 1.14, "rev-vdW-DF2": 1.07, "RPBE": 1.25, "ωB97M-V on a cluster": 1.13}, "agreement": "The slab's 3 methods with dispersion agree on the sign, and span 0.07 eV, or 6% of r²SCAN+rVV10's value. RPBE, without dispersion, has the same sign as r²SCAN+rVV10.", "zero_point_term_to_add_eV": {"r²SCAN+rVV10": -0.01}}, {"quantity": "desorption energy of what leaves", "definition": "The energy of the products apart less that of the path's end. It includes the surface's relaxation afterwards, and no barrier to it was searched for.", "eV": {"r²SCAN+rVV10": 0.23, "CCSD(T) on a cluster": 0.3, "HSE06-D3(BJ)": 0.34, "rev-vdW-DF2": 0.24, "RPBE": -0.18, "ωB97M-V on a cluster": 0.31}, "agreement": "The slab's 3 methods with dispersion agree on the sign, and span 0.11 eV, or 48% of r²SCAN+rVV10's value. RPBE, without dispersion, has the opposite sign to r²SCAN+rVV10.", "zero_point_term_to_add_eV": {"r²SCAN+rVV10": -0.04}}], "rate_constants": {"about": "log₁₀ of rates in s⁻¹ over one saddle at one site, by harmonic transition-state theory. Each takes its method's energies, and r²SCAN+rVV10's quantum vibrations of the atoms that the zero-point terms cover, with those under 50 cm⁻¹ raised to that. The spread is that of the methods with dispersion. It isn't the whole error, since tunnelling, other paths, anharmonic motion and the other atoms' entropy are left out. None is given where a barrier is too low for the theory, or from a molecule that the method binds by under 3kT. They haven't been checked against measurements, and aren't rates of growth or etching.", "tables": [{"of": "From the surface before the step over saddle 1.", "rates": [{"celsius": 400, "log10_per_second": {"r²SCAN+rVV10": -4.8, "HSE06-D3(BJ)": -4.8, "rev-vdW-DF2": -4.1, "RPBE": -4.6}, "spread_in_decades": 0.7}, {"celsius": 600, "log10_per_second": {"r²SCAN+rVV10": -0.5, "HSE06-D3(BJ)": -0.4, "rev-vdW-DF2": 0.1, "RPBE": -0.3}, "spread_in_decades": 0.6}, {"celsius": 800, "log10_per_second": {"r²SCAN+rVV10": 2.3, "HSE06-D3(BJ)": 2.3, "rev-vdW-DF2": 2.7, "RPBE": 2.4}, "spread_in_decades": 0.4}, {"celsius": 1000, "log10_per_second": {"r²SCAN+rVV10": 4.2, "HSE06-D3(BJ)": 4.2, "rev-vdW-DF2": 4.5, "RPBE": 4.3}, "spread_in_decades": 0.3}]}, {"of": "Backwards from the path's end over saddle 1. The molecule can desorb instead, so this doesn't rank gases by how readily they react.", "rates": [{"celsius": 400, "log10_per_second": {"r²SCAN+rVV10": 2.6, "HSE06-D3(BJ)": 2.8, "rev-vdW-DF2": 2.9, "RPBE": null}, "spread_in_decades": 0.3}, {"celsius": 600, "log10_per_second": {"r²SCAN+rVV10": null, "HSE06-D3(BJ)": 5.1, "rev-vdW-DF2": null, "RPBE": null}}, {"celsius": 800, "log10_per_second": {"r²SCAN+rVV10": null, "HSE06-D3(BJ)": 6.6, "rev-vdW-DF2": null, "RPBE": null}}]}]}, "notes": ["CCSD(T) on a cluster gave no energy for saddle 1 and saddle 2. A closed shell or a doublet on the cluster can't stand for the slab's spin.", "ωB97M-V on a cluster gave no energy for saddle 1 and saddle 2. A closed shell or a doublet on the cluster can't stand for the slab's spin."], "states": {"about": "All of these are r²SCAN+rVV10's, unless a key names another method. An atom's number is its place in the cell, and a bonded neighbour is any atom within about 1.3 times the sum of the covalent radii, which at a saddle can be a mere contact. Energies count from the surface before the step, with any arriving gas far away. An imaginary wavenumber is from DFT's curvature along a direction that the optimiser's model gave, so its size is a lower limit. Stiff vibrations are the harmonic ones above 1300 cm⁻¹, of the atoms around the reacting bonds alone. Bader's charges are left out where their basins were doubtful, and on a slab with covalent bonds between like atoms, where their signs can mislead. Löwdin's are on another scale, and are too positive by the electrons that their orbitals miss, as their mean shows. Atoms' moments are Hirshfeld's. A slab's gap and edges are those of the whole thin slab at its k-points, surface states and underside included, so they aren't the material's own. Those points omit Γ, so they can overstate even the slab's gap, and serve only to compare states. Where a molecule has no bound empty level, its LUMO is a state of its box. The dipole is the whole cell's, and is positive where its positive end is on top.", "in_order": [{"state": "the surface before the step", "is": "a minimum", "energy_eV": 0.0, "lengths_Å": {"Si161–H159": 3.35, "Si160–Si12": 4.02, "Si160–Si161": 2.34, "Si12–H159": 1.49}, "stiff_vibrations_per_cm": [2157, 2175, 2184, 2205, 2215, 2216], "bonded_neighbours_Å": {"Si12": "H159 1.49, Si28 2.36, Si24 2.36, Si11 2.42", "H159": "Si12 1.49", "Si160": "H165 1.49, H166 1.49, Si161 2.34, Si11 2.35", "Si161": "H164 1.49, H162 1.49, H163 1.49, Si160 2.34"}, "loewdin_charges_e": {"Si12": 0.15, "H159": -0.05, "Si160": 0.24, "Si161": 0.4, "mean of all atoms": 0.04}, "gap_eV": {"r²SCAN+rVV10": 1.97, "HSE06-D3(BJ)": 2.43}, "band_edges_from_the_vacuum_eV": {"r²SCAN+rVV10": {"highest_filled": -5.36, "lowest_empty": -3.39}, "HSE06-D3(BJ)": {"highest_filled": -5.62, "lowest_empty": -3.19}}, "dipole_e_Å": 0.21}, {"state": "the path's start", "is": "a minimum", "energy_eV": -0.02, "lengths_Å": {"Si161–H159": 3.4, "Si160–Si12": 3.98, "Si160–Si161": 2.34, "Si12–H159": 1.49}}, {"state": "saddle 1", "is": "a saddle", "energy_eV": 2.59, "lengths_Å": {"Si161–H159": 1.55, "Si160–Si12": 3.82, "Si160–Si161": 3.06, "Si12–H159": 2.19}, "angles_deg": {"Si160–Si161–H159": 66, "Si12–H159–Si161": 163, "Si161–Si160–Si12": 64, "H159–Si12–Si160": 46}, "imaginary_wavenumber_per_cm": 199, "stiff_vibrations_per_cm": [1592, 2159, 2165, 2193, 2209, 2227], "bonded_neighbours_Å": {"Si12": "Si24 2.35, Si28 2.35, Si11 2.40", "H159": "Si161 1.55", "Si160": "H165 1.49, H166 1.49, Si11 2.32", "Si161": "H162 1.48, H164 1.48, H163 1.49, H159 1.55"}, "loewdin_charges_e": {"Si12": 0.05, "H159": -0.1, "Si160": 0.28, "Si161": 0.48, "mean of all atoms": 0.04}, "moments_muB": {"cell": 0.0, "Si160": 0.51, "Si12": -0.42}, "gap_eV": {"r²SCAN+rVV10": 1.14, "HSE06-D3(BJ)": 1.44}, "dipole_e_Å": 0.2}, {"state": "intermediate 1", "is": "a minimum", "energy_eV": 2.48, "lengths_Å": {"Si161–H159": 1.49, "Si160–Si12": 3.98, "Si160–Si161": 3.79, "Si12–H159": 2.97}}, {"state": "saddle 2", "is": "a saddle", "energy_eV": 2.54, "lengths_Å": {"Si161–H159": 1.48, "Si160–Si12": 3.46, "Si160–Si161": 3.8, "Si12–H159": 3.52}, "angles_deg": {"Si160–Si161–H159": 85, "Si12–H159–Si161": 127, "Si161–Si160–Si12": 78, "H159–Si12–Si160": 69}, "imaginary_wavenumber_per_cm": 77, "stiff_vibrations_per_cm": [2177, 2207, 2216, 2227, 2232, 2235], "bonded_neighbours_Å": {"Si12": "Si28 2.34, Si24 2.34, Si11 2.38", "H159": "Si161 1.48", "Si160": "H165 1.49, H166 1.49, Si11 2.30", "Si161": "H159 1.48, H162 1.48, H164 1.48, H163 1.48"}, "loewdin_charges_e": {"Si12": 0.03, "H159": -0.09, "Si160": 0.26, "Si161": 0.53, "mean of all atoms": 0.04}, "moments_muB": {"cell": 0.0, "Si160": 0.62, "Si12": -0.52}, "gap_eV": {"r²SCAN+rVV10": 1.25, "HSE06-D3(BJ)": 1.56}, "dipole_e_Å": 0.17}, {"state": "the path's end", "is": "a minimum", "energy_eV": 1.12, "lengths_Å": {"Si161–H159": 1.48, "Si160–Si12": 2.32, "Si160–Si161": 4.12, "Si12–H159": 3.47}, "stiff_vibrations_per_cm": [2188, 2215, 2217, 2226, 2230, 2234], "bonded_neighbours_Å": {"Si12": "Si160 2.32, Si24 2.34, Si28 2.34, Si11 2.44", "H159": "Si161 1.48", "Si160": "H165 1.48, H166 1.49, Si12 2.32, Si11 2.32", "Si161": "H163 1.48, H164 1.48, H162 1.48, H159 1.48"}, "loewdin_charges_e": {"Si12": -0.03, "H159": -0.11, "Si160": 0.32, "Si161": 0.52, "mean of all atoms": 0.04}, "gap_eV": {"r²SCAN+rVV10": 1.88, "HSE06-D3(BJ)": 2.3}, "dipole_e_Å": 0.28}, {"state": "the surface after the step", "is": "a minimum", "lengths_Å": {"Si160–Si12": 2.32}, "stiff_vibrations_per_cm": [2190, 2218], "bonded_neighbours_Å": {"Si12": "Si160 2.32, Si24 2.34, Si28 2.34, Si11 2.44", "Si160": "H165 1.48, H166 1.48, Si12 2.32, Si11 2.32"}, "loewdin_charges_e": {"Si12": -0.03, "Si160": 0.33, "mean of all atoms": 0.04}, "gap_eV": {"r²SCAN+rVV10": 1.88, "HSE06-D3(BJ)": 2.3}, "band_edges_from_the_vacuum_eV": {"r²SCAN+rVV10": {"highest_filled": -5.22, "lowest_empty": -3.34}, "HSE06-D3(BJ)": {"highest_filled": -5.44, "lowest_empty": -3.14}}, "dipole_e_Å": 0.28}, {"state": "the leaving gas", "is": "a molecule of SiH₄", "lengths_Å": {"Si161–H159": 1.48}, "stiff_vibrations_per_cm": [2237, 2242, 2243, 2243], "bonded_neighbours_Å": {"H159": "Si161 1.48", "Si161": "H164 1.48, H162 1.48, H163 1.48, H159 1.48"}, "loewdin_charges_e": {"H159": -0.08, "Si161": 0.56, "mean of all atoms": 0.05}, "homo_lumo_gap_eV": {"r²SCAN+rVV10": 8.81, "HSE06-D3(BJ)": 9.02}}]}, "structures": {"about": "Positions in Å of the reacting groups and the atoms that hold them, with the vacuum along +z. The slab is periodic in its plane, so two bonded atoms may be printed a cell apart. The minima and saddles are r²SCAN+rVV10's.", "the path's start": "Si11 8.39 7.69 14.99; Si12 10.80 7.69 14.98; Si24 11.42 5.76 13.77; Si28 11.42 9.61 13.77; H159 11.34 7.69 16.37; Si160 7.47 7.52 17.14; Si161 9.03 6.58 18.61; H162 9.69 5.41 17.97; H163 10.07 7.59 18.93; H164 8.39 6.14 19.87; H165 7.05 8.86 17.66; H166 6.25 6.67 17.06", "saddle 1": "Si11 8.37 7.68 14.97; Si12 10.77 7.69 14.94; Si24 11.42 5.77 13.77; Si28 11.43 9.62 13.77; H159 10.45 7.17 17.05; Si160 7.67 7.50 17.17; Si161 10.26 6.38 18.36; H162 9.54 5.10 18.20; H163 11.68 6.05 18.69; H164 9.74 7.17 19.51; H165 7.53 8.79 17.89; H166 6.44 6.68 17.36", "saddle 2": "Si11 8.40 7.69 14.95; Si12 10.78 7.69 14.91; Si24 11.43 5.75 13.77; Si28 11.44 9.63 13.77; H159 11.81 6.11 17.88; Si160 8.22 7.64 17.24; Si161 10.93 5.59 18.96; H162 9.76 4.90 18.36; H163 11.69 4.62 19.79; H164 10.46 6.71 19.80; H165 8.34 8.97 17.90; H166 7.17 6.82 17.90", "the path's end": "Si11 8.38 7.69 14.90; Si12 10.82 7.68 14.90; Si24 11.42 5.73 13.77; Si28 11.42 9.64 13.77; H159 13.41 5.88 16.32; Si160 9.60 7.67 16.87; Si161 13.40 6.33 17.74; H162 12.30 5.66 18.46; H163 14.69 6.00 18.37; H164 13.19 7.80 17.78; H165 9.61 8.90 17.71; H166 9.59 6.43 17.68"}, "run_times": ["relaxations with the learned potential PET-MAD and D3(BJ) (166 atoms): 55 s on 8 vCPUs (AMD EPYC).", "search for the step's paths with the learned potential PET-MAD and D3(BJ) (166 atoms): 6,287 s on 16 vCPUs (AMD EPYC).", "r²SCAN+rVV10 relaxation in our DFT code, with the learned potential PET-MAD choosing the steps, 2 runs (161 to 166 atoms): 79 to 87 s each on 16 vCPUs (Intel Xeon).", "r²SCAN+rVV10 single point in our DFT code, with a search for lower electronic states, 13 runs (161 to 166 atoms): 105 to 827 s each on 16 vCPUs (AMD EPYC, AMD EPYC 9755, Intel Xeon, Intel Xeon 6975P-C).", "r²SCAN+rVV10 search for saddles and their ends in our DFT code, with the learned potential PET-MAD choosing the steps, 2 runs (166 atoms): 2,946 to 17,882 s each on 16 vCPUs (AMD EPYC).", "r²SCAN+rVV10 relaxation of a molecule in our DFT code, with the learned potential PET-MAD choosing the steps (5 atoms): 28 s on 8 vCPUs (AMD EPYC 9755).", "r²SCAN+rVV10 single point of a molecule in our DFT code, with a search for lower electronic states (5 atoms): 42 s on 8 vCPUs (AMD EPYC 9755).", "rev-vdW-DF2 single point of a molecule in our DFT code, with a search for lower electronic states (5 atoms): 18 s on 8 vCPUs (AMD EPYC 9755).", "RPBE single point of a molecule in our DFT code, with a search for lower electronic states (5 atoms): 14 s on 8 vCPUs (AMD EPYC 9755).", "HSE06-D3(BJ) single point of a molecule in our DFT code, with a search for lower electronic states (5 atoms): 25 s on 8 vCPUs (AMD EPYC 9755).", "rev-vdW-DF2 single point in our DFT code, with a search for lower electronic states (166 atoms): 86 s on 16 vCPUs (AMD EPYC).", "RPBE single point in our DFT code, with a search for lower electronic states (166 atoms): 84 s on 16 vCPUs (Intel Xeon).", "HSE06-D3(BJ) single point in our DFT code, with a search for lower electronic states (166 atoms): 29 s on one H200.", "rev-vdW-DF2 single points on 4 structures in our DFT code, with a search for lower electronic states (166 atoms): 464 s on 16 vCPUs (AMD EPYC).", "RPBE single points on 4 structures in our DFT code, with a search for lower electronic states (166 atoms): 760 s on 16 vCPUs (Intel Xeon).", "HSE06-D3(BJ) single points on 4 structures in our DFT code, with a search for lower electronic states (166 atoms): 8,560 s on 16 vCPUs (Intel Xeon).", "r²SCAN+rVV10 force constants by finite differences in our DFT code, 5 runs (161 to 166 atoms): 552 to 8,989 s each on 16 vCPUs (AMD EPYC, AMD EPYC 9755, Intel Xeon).", "r²SCAN+rVV10 force constants by finite differences in our DFT code (5 atoms): 136 s on 8 vCPUs (AMD EPYC 9755).", "single points of a molecule or a capped cluster in HSE06-D3(BJ), ωB97M-V, r²SCAN+rVV10, in a triple-zeta basis, in our DFT code, 4 runs (5 to 20 atoms): 5 to 21 s each on 8 vCPUs (Intel Xeon).", "CCSD(T) of a molecule or a capped cluster in a triple-zeta basis, with MP2 in a quadruple-zeta one, in our DFT code, 2 runs (20 atoms): 46 to 75 s each on 16 vCPUs (AMD EPYC, Intel Xeon).", "CCSD(T) of a molecule or a capped cluster in a triple-zeta basis, with MP2 in a quadruple-zeta one, in our DFT code, 2 runs (5 to 15 atoms): 6 to 100 s each on 8 vCPUs (Intel Xeon)."]}